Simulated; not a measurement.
{"formula": "Mg2Ni7", "space_group": "C2/m", "property": "magnetic moments under pressure", "method": {"name": "r²SCAN, from cells of slightly less and more volume with the shape and atoms relaxed, at 0 K", "program": "dft", "known_error": "In our tests of r²SCAN on three strongly magnetic metals, the net moment's fall with pressure was within 12% of the measured one in two of them, but three times too small in YFe₂, and in 29 crystals whose d ln m/d ln V was 1 or more, another meta-GGA found no magnetic order in half, and typically differed by a factor of two in the rest."}, "notes": ["The remaining notes are on the crystal's structure and ground state.", "r²SCAN can give a metal moments that are too large, or that the real one lacks, and can choose the wrong order."], "structure": {"cell": {"a": 4.626, "b": 8.024, "c": 6.115, "beta": 105.33}, "sites": [["Mg", "4i", 0.4099, 0, 0.7341], ["Ni", "2a", 0, 0, 0], ["Ni", "4e", 0.25, 0.25, 0], ["Ni", "8j", 0.1134, 0.1682, 0.3435]], "relaxed_in": "r²SCAN", "starting_structure": "a calculated one, made by putting other elements into a structure from the Materials Project or the Crystallography Open Database and relaxing it with the learned potential PET-OMat"}, "values": {"log_moment_slope_with_log_volume": 1.12, "hydrostatic_bulk_modulus_GPa": 148}, "ground_state": {"method": "r²SCAN", "program": "dft", "energy_above_hull_meV_per_atom": 53, "magnetic_order": "ferromagnetic"}, "notes_on_the_results": {"notes": ["With 2% less and more volume (steps of 0.02 in ln V), and the shape and atoms relaxed, in the same magnetic order, the pressure changes by +3.09 and −2.81 GPa, which is a bulk modulus of 148 GPa. Each 1% of volume changes a by 0.33%, b by 0.35% and c by 0.29%, and the angles too.", "The integral of the spin density's size, which is 0.46 μB per atom, changes by −2.18% when squeezed and by +2.30% when stretched, so d ln m/d ln V is 1.12. The net moment changes by −0.051 and +0.056 μB per formula unit."]}, "run_times": {"this_property": ["r²SCAN relaxation in a fixed cell, 7 runs (9 atoms, 756 k-points, spin-polarised): from 32 s to 86 s (both of those: 3 steps) on 16 vCPUs, summing to 6.1 min."]}}